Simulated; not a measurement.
{"formula": "Mg2GaSbN4", "space_group": "Pmn2_1", "property": "point defect", "of": {"defect": "interstitial H"}, "method": {"name": "HSE06 supercell at one k-point, with the atoms held where r²SCAN left them after a search in PBEsol, and corrected for its size", "program": "VASP 6.6.1, with our DFT code for the band gap and the permittivities, and pydefect 0.10.1 for the correction", "known_error": "Hydrogen's levels were 0.09 eV from measured ones on average in eight semiconductors."}, "notes": ["Charges from +1 to −1 were calculated, in a supercell of 64 atoms whose images lie 10.3 Å apart. There, at one mean-value k-point, away from Γ, VASP relaxed eleven defect structures with PBEsol, and then, with r²SCAN, the best at each charge that the defect held. A relaxation stops, often at its first step in the second functional, once it is predicted to gain under 4 meV more in the first or 8 meV in the second, and that gain is counted. One that runs out of steps may have up to 50 meV left. The size correction (after Kumagai and Oba) uses a static permittivity of 7.9 to 9.8 by axis.", "VASP then ran HSE06 on three of the defect's structures and on the perfect cell, with the atoms held. Those are the states that were stable in r²SCAN or might become so, and the hybrid hasn't tested any other charge. The valence-band top is the perfect cell's highest level, moved by r²SCAN's step from its k-point to the true top, and the gap of 2.6 eV is HSE06's by our DFT code. These values leave out spin–orbit coupling, which hardly changes the ground state's gap.", "Only its likeliest places were calculated, so a lower one may have been missed. Only the nearest neighbours are listed, so longer bonds may be left out.", "The remaining notes are on the crystal's structure and ground state.", "The gap in r²SCAN is typically 20 to 30% too narrow, by our tests."], "caution": "Some of these results are doubtful; see the notes after them.", "values": {"host_band_gap_eV": 2.64, "stable_charges": [1, 0], "transition_levels": [{"charges": "+1/0", "above_valence_band_eV": 2.61, "below_conduction_band_eV": 0.03, "kind": "shallow donor"}]}, "structure": {"cell": {"a": 6.55, "b": 5.872, "c": 5.34}, "sites": [["Mg", "4b", 0.2497, 0.1658, 0], ["Ga", "2a", 0, 0.3377, 0.4949], ["Sb", "2a", 0, 0.6579, 0.9945], ["N", "2a", 0, 0.3436, 0.1298], ["N", "2a", 0, 0.6499, 0.6212], ["N", "4b", 0.2482, 0.1757, 0.6063]], "relaxed_in": "r²SCAN", "starting_structure": "a calculated one from the Alexandria database"}, "ground_state": {"method": "r²SCAN", "program": "our DFT code", "energy_above_hull_meV_per_atom": 0, "magnetic_order": "none"}, "notes_on_the_results": {"notes": ["As the Fermi level rises through the gap, the defect's charge goes from +1 to 0. (+1/0) is shallow: no deeper state of its electron was found, and a hydrogen-like model with a calculated band mass of 0.2 free-electron masses binds it by roughly 0.034 eV. No negative state was found to be stable in the gap (though the crossing (+1/−1) lies only 0.15 eV inside the conduction band).", "Counting from the valence-band top, the study from r²SCAN's energies, in the same gap, has (+1/0) shallow, about 0.034 eV from the conduction-band bottom by a hydrogen-like model.", "At a charge of +1, it has 1 N at 1.05 Å.", "In HSE06 some of the charge is in a band at a charge of 0, so that state is left out.", "These further numbers aren't settled. A state at a charge of 0 isn't counted, since some of the charge is in a band. If it is counted, then by HSE06's own states, at +1, 0 and −1, (+1/0) lies 0.51 eV inside the conduction band. The energy of so spread an electron depends on the cell. At its one k-point, the perfect crystal's lowest empty level lies 0.88 eV above the conduction-band bottom, and the electron gains up to 0.16 eV by exchange with itself.", "A shallow level's depth isn't the hybrid's own, since the model takes its mass and permittivity from the study in r²SCAN. HSE06 often makes so wide a gap too narrow, by a few tenths of an eV or, in the widest, by over 2 eV, so levels may lie further from one edge or both than is given, and one just inside the true gap may be missed."]}, "run_times": {"this_property": ["Our DFT code, r²SCAN single point (16 atoms, 48 k-points): 5 s on 4 vCPUs (AMD EPYC 9R45).", "Our DFT code, HSE06 single point with band energies (16 atoms, 54 k-points, bands at 2 k-points): 60 s on 16 vCPUs (AMD EPYC).", "Our DFT code, r²SCAN single point with band energies (16 atoms, 108 k-points, bands at 4 k-points): 16 s on 4 vCPUs (AMD EPYC).", "Our DFT code, r²SCAN DFPT Γ-point phonons, permittivity and Born charges with their ground state (16 atoms, 72 k-points, 336-point k-mesh for the density and further k-points of its own for the field's response): 1.8 min on 16 vCPUs (AMD EPYC).", "pydefect, finite-size charge corrections, 16 runs: 2 to 3 s each on 4 vCPUs (Intel Xeon), summing to 33 s.", "Its runs, timed or not, include those on the perfect crystal, and the semilocal search for the defect's structures."]}}